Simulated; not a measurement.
{"formula": "AgBC4N4", "space_group": "P-43m", "property": "phonon spectrum", "method": {"name": "harmonic phonons by finite displacements in r²SCAN", "program": "Our DFT code for the forces and phonopy 4.13 for the interpolation, with our own scripts for the force constants and sums", "known_error": "In our tests of r²SCAN, 11 of 136 crystals with a measured structure had an imaginary mode, and in 7 crystals whose lowest mode was at 20i to 73i cm⁻¹, VASP's lay within 9 cm⁻¹ of it."}, "notes": ["The force constants are from frozen waves at 10 distinct wavevectors, on a superlattice that is at least 22 Å across.", "The LO–TO splitting is from Born charges and ε∞ found by perturbation theory in our DFT code with r²SCAN.", "The zone's boundary is listed only where a wave doubles the cell.", "The dispersion's lines are in the reciprocal axes of the conventional cell, and run from Γ up to the wave that doubles the primitive cell. At ζ = 0 the longitudinal modes have their shift for that direction.", "A negative frequency is an imaginary one.", "The remaining notes are on the crystal's structure and ground state.", "The gap in r²SCAN is typically 20 to 30% too narrow, by our tests."], "caution": "Some of these results are doubtful; see the notes after them.", "structure": {"cell": {"a": 5.744}, "sites": [["Ag", "1a", 0, 0, 0], ["B", "1b", 0.5, 0.5, 0.5], ["C", "4e", 0.3408, 0.3408, 0.3408], ["N", "4e", 0.2251, 0.2251, 0.2251]], "relaxed_in": "r²SCAN", "starting_structure": "a calculated one from the Materials Project"}, "values": {"has_imaginary_modes": null, "highest_frequency_cm-1": 2321, "optical_frequencies_at_gamma_cm-1": [39, 39, 39, 87, 87, 87, 139, 139, 221, 221, 221, 328, 328, 328, 508, 508, 508, 532, 532, 544, 957, 957, 957, 2313, 2313, 2313, 2321], "frequencies_at_zone_boundary_cm-1": {"R": [-6, -6, -6, 30, 30, 30, 94, 94, 94, 129, 129, 228, 228, 228, 328, 328, 328, 509, 509, 509, 530, 530, 544, 959, 959, 959, 2314, 2314, 2314, 2321], "X": [11, 11, 60, 60, 80, 85, 108, 109, 112, 112, 140, 180, 180, 205, 332, 332, 334, 516, 516, 516, 528, 531, 537, 957, 957, 967, 2313, 2313, 2317, 2318], "M": [13, 13, 63, 63, 74, 75, 101, 112, 118, 118, 135, 185, 185, 201, 332, 332, 332, 516, 516, 517, 527, 530, 538, 960, 960, 961, 2314, 2314, 2316, 2318]}, "dispersion_cm-1": {"(ζ, 0, 0)": {"ζ = 0": [0, 0, 0, 39, 39, 39, 87, 87, 97, 139, 139, 221, 221, 223, 328, 328, 328, 508, 508, 509, 532, 532, 544, 957, 957, 966, 2313, 2313, 2314, 2321], "ζ = 1/4": [13, 13, 51, 51, 59, 59, 95, 95, 100, 128, 139, 203, 203, 215, 331, 331, 331, 512, 512, 512, 531, 531, 540, 957, 957, 967, 2313, 2313, 2315, 2320], "ζ = 1/2": [11, 11, 60, 60, 80, 85, 108, 109, 112, 112, 140, 180, 180, 205, 332, 332, 334, 516, 516, 516, 528, 531, 537, 957, 957, 967, 2313, 2313, 2317, 2318]}, "(ζ, ζ, 0)": {"ζ = 0": [0, 0, 0, 39, 39, 39, 87, 87, 97, 139, 139, 221, 221, 223, 328, 328, 328, 508, 508, 509, 532, 532, 544, 957, 957, 966, 2313, 2313, 2314, 2321], "ζ = 1/4": [11, 28, 50, 59, 66, 73, 91, 99, 117, 125, 132, 195, 200, 203, 330, 332, 333, 512, 514, 516, 531, 531, 537, 957, 959, 965, 2313, 2314, 2315, 2319], "ζ = 1/2": [13, 13, 63, 63, 74, 75, 101, 112, 118, 118, 135, 185, 185, 201, 332, 332, 332, 516, 516, 517, 527, 530, 538, 960, 960, 961, 2314, 2314, 2316, 2318]}, "(ζ, ζ, ζ)": {"ζ = 0": [0, 0, 0, 39, 39, 39, 87, 87, 97, 139, 139, 221, 221, 223, 328, 328, 328, 508, 508, 509, 532, 532, 544, 957, 957, 966, 2313, 2313, 2314, 2321], "ζ = 1/4": [5, 5, 36, 67, 68, 68, 104, 104, 118, 118, 127, 189, 206, 206, 329, 333, 333, 512, 512, 518, 531, 531, 536, 958, 958, 964, 2314, 2314, 2315, 2319], "ζ = 1/2": [-6, -6, -6, 30, 30, 30, 94, 94, 94, 129, 129, 228, 228, 228, 328, 328, 328, 509, 509, 509, 530, 530, 544, 959, 959, 959, 2314, 2314, 2314, 2321]}}, "density_of_states": {"bin_width_cm-1": 200, "percent_of_modes": [41, 15, 20, 0, 10, 0, 0, 0, 0, 0, 0, 13], "percent_imaginary": "<0.1"}, "mean_frequency_cm-1": null, "zero_point_energy_meV_per_atom": null, "vibrational_entropy_J_per_K_mol_atoms": null, "isochoric_heat_capacity_J_per_K_mol_atoms": null}, "ground_state": {"method": "r²SCAN", "program": "our DFT code", "energy_above_hull_meV_per_atom": 585, "magnetic_order": "none"}, "notes_on_the_results": {"notes": ["It isn't settled whether any mode is imaginary. The lowest calculated mode is 6i cm⁻¹ at R. That mode's stiffness is within the calculation's noise of zero. It has 51% of its kinetic energy on Ag, 24% on N and 21% on C.", "The optical frequencies at Γ are without the shift of the longitudinal modes, which takes none above the highest.", "The sums over the modes don't count as values, since they need every mode to be real, which is in doubt. With every imaginary mode taken as a real one of the same size, the sums over the zone give a mean frequency of 591 cm⁻¹, a zero-point energy of 109.9 meV per atom, and at 298 K an entropy of 26.1 and a heat capacity of 16.9 J/(K·mol of atoms). The lowest gap in the spectrum runs from 140 to 180 cm⁻¹."]}, "run_times": {"this_property": ["Our DFT code, r²SCAN single point, 18 runs: from 11 s (10 atoms, 4×4×4 k-mesh) to 48 s (20 atoms, 32 k-points) on 4 vCPUs (AMD EPYC), summing to 9.6 min.", "Our DFT code, r²SCAN single point, 44 runs (40 atoms, 16 k-points): 15 to 34 s each on 16 vCPUs (AMD EPYC), summing to 16 min.", "Our DFT code, r²SCAN DFPT permittivity and Born charges with their ground state (10 atoms, 54 k-points, further k-points of its own for the field's response): 14 s on 4 vCPUs (AMD EPYC).", "phonopy, phonon spectrum and thermal properties from given force constants (10 atoms): 2 s on 4 vCPUs (AMD EPYC).", "phonopy, phonon density of states from given force constants (10 atoms): 3 s on 4 vCPUs (AMD EPYC).", "phonopy, phonon dispersion from given force constants (10 atoms): 4 s on 4 vCPUs (AMD EPYC).", "Together these used 4.8 vCPU-hours."]}}